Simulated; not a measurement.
{"kind": "a ferroelectric domain wall in a random alloy", "material": "PbTi₀.₇₅₀Zr₀.₂₅₀O₃", "phase": "the tetragonal perovskite (P4mm), whose non-polar parent is cubic", "condition": "on its own relaxed lattice", "wall": "180° wall on (100)", "method": "Plane-wave PAW DFT at 0 K, with no applied field and no zero-point energy, in the DFT code, whose builds are named with the runs below. The main method is r²SCAN+rVV10, on whose forces the structures were relaxed. The periodic cell has 180 sites and two walls, and is 36 Å long. It holds one random arrangement (number 1), with the guests spread evenly over the planes, and its lattice is the single domain's, relaxed in the host's shape. The wall's energy is the mean of four walls, from two cells in which the domains have changed places, so that the alloy's local preference for either domain cancels. One wall was then put at four places, 3.9 Å apart, which climbing elastic bands join, with the wall held flat, so that all the rows of atoms in one plane reverse together. A wall that moves row by row meets lower barriers. The learned potential PET-MAD proposed starts and steps. It relaxed 6 shaken copies of each single domain, 11 of each place of the wall and several starting paths for each band, and DFT tried the lowest. A copy of a single domain in which a row had reversed wasn't counted, though in a rich alloy one can be lower. The values in r²SCAN, PBEsol, LDA and HSE06 are single points on the main method's structures, which tend to agree better than separate relaxations would. In one test such points' barriers in the LDA and HSE06 changed by 15 mJ/m² with the cell's length, or about a fifth of a typical 180° wall's. The DFT code's energies are on a shifted 3×3×1 k-mesh, where the relaxations and the images of the bands had 2×2×1, at a cutoff of 540 eV (510 in HSE06). Its search for lower electronic states was on for each of those points, which were closed shells, without spin.", "numerical_checks": "One arrangement in a small cell is only a sample. Along one series of AlScN the wall's energy strayed from a smooth trend by up to about 20%. Barriers hold only for the cell that is named, since in AlN eight lone defects' effects on one changed by 100% of their mean size, on average, in a cell of twice the area.", "series": ["The 180° wall on (100), in PbTiO₃ alloyed with Zr, in arrangement 1, changing the share of its Ti that is replaced", "The 180° wall on (100), in PbTiO₃ with about 25% of its Ti replaced, in arrangement 1, changing the guests"], "lab_check": "No measured barrier or binding energy was found, nor any directly measured wall energy, so those are unchecked. The check on walls' widths was missed. In the main method PbTiO₃'s 90° wall has a width 2ξ of 3.5 Å, against 10 to 15 Å imaged at room temperature (65 to 77% less), and its energy of 70 mJ/m² is 40% above an estimate from those images (both as quoted in arXiv:cond-mat/0109257). Its 180° wall on SrTiO₃'s lattice goes from −90% to +90% in 1.4 cells, against 2 to 3 (arXiv:2209.01912). BaTiO₃'s 90° wall couldn't be compared, since its unstrained tetragonal phase is unstable at 0 K. PbTiO₃'s c/a is 1.086 in the main method and 1.167 in plain r²SCAN, against 1.064 at room temperature (2 and 10% more; doi:10.1107/S2052520616005114). Fe paired with an oxygen vacancy pins walls more than Nb does, as the hardening of PZT suggests (PMC5458888).", "wall_energy_mJ_per_m2": {"r²SCAN+rVV10": 165, "r²SCAN": 167, "PBEsol": 153, "LDA": 163, "HSE06": 179}, "mean_barrier_of_the_three_steps_in_both_directions_mJ_per_m2": {"r²SCAN+rVV10": 64, "r²SCAN": 66, "PBEsol": 64, "LDA": 70, "HSE06": 75}, "agreement": "The methods agree on the sign of the wall's energy, and span 15% of the largest value. The methods agree on the sign of the mean barrier to one step of the wall, and span 15% of the largest value.", "frame": "The wall lies in the xy plane, with the domain A above it and B below, and a step moves it upwards, so that B grows. From the non-polar parent, A's cations are shifted against its anions towards +x, and B's towards −x, and at a 90° wall both towards +z as well. A row is a line of atoms along x.", "steps": [{"band": 1, "cations_in_the_rows_that_reverse": {"Pb": 8, "Ti": 3, "Zr": 1}, "barrier_upwards_and_downwards_eV": {"r²SCAN+rVV10": [0.335, 0.273], "r²SCAN": [0.346, 0.283], "PBEsol": [0.338, 0.281], "LDA": [0.38, 0.312], "HSE06": [0.403, 0.328]}}, {"band": 2, "cations_in_the_rows_that_reverse": {"Pb": 8, "Ti": 3, "Zr": 1}, "barrier_upwards_and_downwards_eV": {"r²SCAN+rVV10": [0.274, 0.24], "r²SCAN": [0.283, 0.248], "PBEsol": [0.27, 0.238], "LDA": [0.295, 0.252], "HSE06": [0.316, 0.276]}}, {"band": 3, "cations_in_the_rows_that_reverse": {"Pb": 8, "Ti": 3, "Zr": 1}, "barrier_upwards_and_downwards_eV": {"r²SCAN+rVV10": [0.16, 0.306], "r²SCAN": [0.166, 0.315], "PBEsol": [0.164, 0.299], "LDA": [0.165, 0.32], "HSE06": [0.186, 0.35]}}], "in_r²SCAN+rVV10": {"lattice_Å": {"a": 3.945, "c": 4.18}, "shift_between_the_domains_as_a_share_of_the_pure_host's": 0.933, "wall's_area_in_the_cell_Å2": 66.0, "pure_host's_wall_energy_mJ_per_m2": 222, "bonds_and_charges": {"about": "An ion's neighbours are the counter-ions within 1.27 times the mean of its three shortest bonds.", "in_a_single_domain": {"Pb": {"ions_by_number_of_neighbours": {"8": 26, "12": 10}, "shortest_mean_longest_bond_Å": [2.469, 2.734, 3.212], "least_and_most_Bader_charge": [1.4, 1.43]}, "O": {"least_and_most_Bader_charge": [-1.34, -1.18]}, "Ti": {"ions_by_number_of_neighbours": {"5": 10, "6": 17}, "shortest_mean_longest_bond_Å": [1.752, 1.979, 2.416], "least_and_most_Bader_charge": [2.29, 2.33]}, "Zr": {"ions_by_number_of_neighbours": {"6": 9}, "shortest_mean_longest_bond_Å": [1.954, 2.104, 2.402], "least_and_most_Bader_charge": [2.63, 2.63]}}, "within_2.9_Å_of_the_walls": {"Pb": {"ions_by_number_of_neighbours": {"11": 6, "12": 2}, "shortest_mean_longest_bond_Å": [2.469, 2.836, 3.204], "least_and_most_Bader_charge": [1.4, 1.42]}, "O": {"least_and_most_Bader_charge": [-1.33, -1.2]}, "Ti": {"ions_by_number_of_neighbours": {"5": 4, "6": 8}, "shortest_mean_longest_bond_Å": [1.8, 1.981, 2.362], "least_and_most_Bader_charge": [2.3, 2.33]}, "Zr": {"ions_by_number_of_neighbours": {"6": 4}, "shortest_mean_longest_bond_Å": [2.012, 2.099, 2.352], "least_and_most_Bader_charge": [2.64, 2.64]}}}}, "gap_on_the_k-mesh,_which_misses_Γ,_in_a_single_domain_and_with_the_walls_eV": {"r²SCAN+rVV10": [2.58, 2.73], "HSE06": [3.5, 3.63]}, "structure_in_r²SCAN+rVV10": {"about": "The atoms within 2.9 Å of the plane where the domains were joined, in Å.", "cell": [[8.361, 0.0, 0.0], [0.0, 7.89, 0.0], [-0.004, -0.003, 35.546]], "atoms": ["Ti 1.889 5.972 -1.937", "O 0.074 5.885 -1.925", "O 2.217 -0.073 -2.103", "Zr 1.938 2.024 -2.004", "O -0.071 1.926 -1.939", "O 2.256 4.032 -1.935", "Ti 6.111 6.012 -1.992", "O 4.314 5.893 -1.923", "O 6.334 -0.029 -1.989", "Ti 6.153 2.077 -1.972", "O 4.287 1.936 -1.950", "O 6.330 3.929 -1.981", "Pb -0.166 0.265 0.012", "O 2.067 5.924 0.024", "Pb -0.139 4.249 0.017", "O 2.052 1.752 0.000", "Pb 4.271 0.275 0.000", "O 6.266 5.805 -0.002", "Pb 4.224 4.256 -0.051", "O 6.243 1.873 -0.021", "Ti 2.217 5.969 1.920", "O -0.164 5.899 1.963", "O 1.919 -0.077 2.147", "Zr 2.153 2.022 2.001", "O -0.162 1.944 1.916", "O 1.896 4.042 2.031", "Ti 6.398 6.010 1.981", "O 4.039 5.892 1.959", "O 6.143 -0.038 1.939", "Ti 6.341 2.089 1.971", "O 4.169 1.919 1.894", "O 6.149 3.937 1.961"]}, "run_times": ["r²SCAN+rVV10 relaxation of the unit cell, with starts or steps proposed by the learned potential PET-MAD, and its Berry phases (5 atoms): 31 s on 8 vCPUs (AMD EPYC).", "r²SCAN+rVV10 relaxations and elastic bands of a clean wall in the DFT code, with starts or steps proposed by the learned potential PET-MAD (45 atoms): 1,004 s on 8 vCPUs (AMD EPYC).", "r²SCAN+rVV10 single points, with a search for lower electronic states (45 atoms): 272 s on 8 vCPUs (AMD EPYC).", "r²SCAN+rVV10 relaxations of the alloy's two single domains, in the DFT code, with starts or steps proposed by the learned potential PET-MAD (180 atoms): 577 s on 8 vCPUs (AMD EPYC).", "r²SCAN+rVV10 relaxations of the alloy with the wall at one place, in the DFT code, with starts or steps proposed by the learned potential PET-MAD, 5 runs (180 atoms): 448 to 792 s each on 8 vCPUs (AMD EPYC).", "r²SCAN+rVV10 elastic bands of one step of the wall, in the DFT code, with starts or steps proposed by the learned potential PET-MAD, 3 runs (180 atoms): 1,213 to 1,948 s each on 8 vCPUs (AMD EPYC).", "r²SCAN+rVV10 single points, with a search for lower electronic states (180 atoms): 4,477 s on 16 vCPUs (AMD EPYC 9755).", "r²SCAN single points, with a search for lower electronic states (180 atoms): 4,608 s on 16 vCPUs (AMD EPYC 9755).", "PBEsol single points, with a search for lower electronic states (180 atoms): 1,475 s on 16 vCPUs (AMD EPYC 9755).", "LDA single points, with a search for lower electronic states (180 atoms): 1,732 s on 16 vCPUs (AMD EPYC 9755).", "HSE06 single points, with a search for lower electronic states (180 atoms): 468 s on one H100."]}